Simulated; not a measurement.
{"formula": "Ca3Cd2Ga", "space_group": "P-3m1", "property": "optical response and colour of a metal", "method": {"name": "r²SCAN", "program": "dft", "known_error": "In our tests on 21 metals, its reflectance near 633 nm missed the measured one by 4 percentage points in the median, but by 19 to 28 in copper, TiN and AuAl₂, and in an earlier test by 38 in VN."}, "notes": ["The spectrum is that of independent particles, without local fields or spin–orbit coupling. The free electrons' damping isn't calculated, but taken as 0.1 eV. The transitions between bands are smeared by 0.1 eV, and their lifetimes, which would smooth peaks and dips, are left out.", "A reflectance is a flat surface's at normal incidence, and the colour is that of its mirror reflection in daylight. They and ε are means over polarisations. The film is free-standing and has that mean ε, and the sunlight is AM1.5G. The sphere is far smaller than the wavelength, and a value for a range is a mean over photon energy. The dip is the lowest clear local minimum from 390 to 750 nm, and its place is only rough.", "The lowest plasmon is taken as the first energy at which ε₁ rises through zero with an ε₂ under 2, or under 5 if that zero is sharp. The strongest peak of energy loss can lie far higher. Over 8 eV ε₁ often grazes zero, so the plasmon can be many eV wide, and another zero could have counted. Its energy hasn't been tested against measurement."], "values": {"unscreened_plasma_energy_of_free_electrons_eV": 5.41, "polarisation_of_plasmon_and_onset": "none, as they are those of the mean ε", "lowest_plasmon_eV": 10.44, "interband_onset_eV": null, "reflectance_percent": {"450 nm": 59, "550 nm": 50, "633 nm": 59, "650 nm": 59}, "permittivity_at_633_nm": {"ε1": -6.3, "ε2": 10}, "dip_in_reflectance": {"wavelength_nm": 550, "reflectance_percent": 50}, "interband_ε2": {"0.5 eV": 79, "0.75 eV": 18, "1 eV": 9.7, "1.25 eV": 7.4, "1.5 eV": 8.3, "2 eV": 9.3, "3 eV": 6.1, "5 eV": 4.4}, "plasmonic_quality_−ε1/ε2_at_633_nm": 0.63, "colour_CIELAB": {"L*": 78, "a*": 5, "b*": -4, "C*": 6}, "sunlight_absorbed_by_an_opaque_piece_percent": 31, "daylight_through_a_10_nm_film_percent": 39, "width_of_hyperbolic_range_eV": 0.0, "absorption_of_a_small_sphere_in_water_um2_per_um3": {"400 to 700 nm": 30, "700 to 1350 nm": 7.2}, "mean_interband_ε2_from_800_to_2500_nm": 17}, "structure": {"cell": {"a": 5.308, "c": 6.531}, "sites": [["Ca", "1a", 0, 0, 0], ["Ca", "2d", "1/3", "2/3", 0.3448], ["Cd", "2d", "1/3", "2/3", 0.8416], ["Ga", "1b", 0, 0, 0.5]], "relaxed_in": "r²SCAN", "starting_structure": "a calculated one from the Alexandria database"}, "ground_state": {"method": "r²SCAN", "program": "dft", "energy_above_hull_meV_per_atom": 14, "magnetic_order": "none"}, "notes_on_the_results": {"notes": ["With the transitions between bands, the lowest plasmon lies at 10.44 eV, where the mean ε₁ rises through zero and ε₂, with the free electrons' part, is 0.47.", "Up to 8 eV, the mean ε₂ of the transitions between bands has local peaks of 11 at 2.4 eV, 5.3 at 4.8 eV and 2.8 at 7.4 eV. It is already over 1 at 0.3 eV, the lowest energy that is looked at, so no onset is given. A clear window, in which it stays under 1 just above the plasmon, is looked for only where the plasmon lies under 5 eV.", "At 633 nm, depending on the polarisation, it reflects 57% across c and 63% along c, a contrast of 6 points.", "The absorption of a small sphere of it in water has no strong, clear peak between 0.5 and 5 eV, but rises to 121 μm² per μm³ by 5 eV. The sphere's plasmon needs ε₁ near −3.5 and a small ε₂."]}, "run_times": {"this_property": ["r²SCAN single point with independent-particle optics (6 atoms, 448 k-points, 103 bands, k·p interpolation between the k-points): 69 s on 4 vCPUs (Intel Xeon)."]}}